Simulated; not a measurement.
{"film": "amorphous In–Ga–Zn oxide (In:Ga:Zn = 1:3:2)", "defect": "one added H", "method": "Plane-wave PAW DFT in VASP 6.6.1, with the potentials In_d, Ga_d_GW, Zn, O and H, at 450 eV, in a periodic amorphous cell of about 72 metal atoms, made self-consistent at the one k-point (¼, ¼, ¼). Each run begins with a rough one in PBEsol, which in a charged cell gives a BRMIX warning, as it starts from neutral atoms. Every run is a single point at a structure that r²SCAN relaxed in our DFT code, in a cell that a learned potential had quenched. A defect's structure is a minimum from a search about one site. It needn't be the lowest there, nor its charge the stable one. The cell has one defect for about 100 O, and a uniform background cancels any charge. Its O are matched to the perfect film's by the least movement, which also names any vacant site, and a distance from the defect is from the nearest of that site and its H. r²SCAN and LAK are meta-GGAs, and HSE06 is a screened hybrid. A quadrupole coupling, as NMR sees it, is C_Q = eQV_zz/h, where V_zz is the largest principal value in size of the electric field gradient at the nucleus, with the atoms at rest and no spin. η is that tensor's asymmetry, from 0 to 1, and near 1 the sign of C_Q means little. Q is 2.85783 for ²H, −25.58 for ¹⁷O, 772 for ¹¹⁵In, 107 for ⁷¹Ga and 122 for ⁶⁷Zn, in mb (Pyykkö, Mol. Phys. 116, 1328, 2018), the last good to 8%. The cores are frozen, so their polarisation is left out. The atoms described are any H, any hydroxyl's O, the nearest metal to any H on metal and, where electrons are trapped, the nearby metal or pair of metals whose spheres gain most s electrons in r²SCAN. Beside an H, those must also match the metals that hold the electrons in our DFT code. If that leaves no O or no metal, the most changed one is added, which is that within 4 Å whose 1s level the defect moves most, up or down. In, Ga and Zn count as bonded to O within 2.65, 2.35 and 2.5 Å, and to H within 2.45, 2.2 and 2.25, and H to O within 1.3.", "film's_making": "The film is modelled by 8 cubic, periodic and stoichiometric cells of 168 atoms, with no surface and no hydrogen of their own. A learned potential cooled each from a melt, at 10 K/ps from 1,900 to 700 K, at no pressure. r²SCAN relaxed the cells to zero pressure, though a cube keeps a shear stress of about 1 GPa, and aged them: it put a vacancy (neutral, and +2) or a proton at each O, or a hydride beside each metal atom, relaxed, undid that and relaxed again, and kept any form that was over 0.04 eV lower with no O–O or metal–metal bond. A wider search can still find lower ones. A sputtered or ALD film isn't made so, and its structure may differ.", "known_errors": "Against PySCF's r²SCAN with all electrons in 11 small molecules, the gradients at In, Ga and Zn were on average 10 to 12% too small with the usual potentials, and 2 to 4% with semicore ones, which free the next s and p shells. With either they were about 4% too small at O, and 3% too large at H. In four cells of amorphous InGaZnO₄, semicore potentials raised In's by 10%, Ga's by 9% and Zn's by 4%. No value here is corrected for that. In five defects' cells with the usual potentials, a cutoff of 600 eV or four k-points moved an element's in r²SCAN by under 1% on average. No larger cell was tried, and no second code has repeated a film.", "lab_check": "Against seven measured couplings of Zn, Ga and O in crystalline oxides and hydroxides, r²SCAN's median miss was 20%, which misses our bar of 15%, LAK's 20% and HSE06's 18%. r²SCAN's were 20 to 26% too small at three Ga, 43% at the one Zn, and up to 17% too large at three O. With semicore potentials, which we tried afterwards, its median miss was 18%. We found none at In or H, or in a film.", "series": "Quadrupole couplings: added H atoms in amorphous In–Ga–Zn oxide (In:Ga:Zn = 1:3:2)", "cell": {"name": "cell 3, site 119", "atoms_with_no_defect": "In12 Ga36 Zn24 O96", "side_Å": 12.78, "film's_density_g/cm³": 5.48}, "charge": "−1", "hydrogen_is": "a hydroxyl", "atoms_within_4_Å_of_the_defect_or_described_below,_by_their_numbers_in_this_cell,_xyz_in_Å": "H 168: 0.00 0.00 0.00; O 146: -0.86 0.48 -0.12; O 138: 1.12 -1.29 0.00; Ga 29: -1.54 0.83 1.55; Zn 57: -1.11 0.56 -2.25; O 103: 0.51 1.63 -1.95; O 85: -0.22 0.31 2.70; Ga 44: 1.18 -1.70 -1.78; Zn 50: 0.25 -1.63 2.40; O 133: -2.58 -0.92 1.46; O 128: -0.15 -1.11 -2.90; Zn 60: -0.03 3.11 -0.95; In 7: -3.09 -0.80 -0.73; Ga 30: 2.77 -1.65 0.79; O 88: -1.14 3.05 0.76; O 143: -0.42 -3.35 1.43; O 167: 2.20 -1.79 2.54; Ga 46: -0.49 -3.79 -0.40; O 87: 2.64 1.81 2.17; O 119: -2.03 -3.09 -1.15; Ga 18: 1.84 1.54 -3.15", "about_this_form": ["A wider search in r²SCAN has since found a lower form at this site and charge.", "Its H is bonded as at charge +1, and metals nearby trap the two further electrons. Except in Ga-rich films with no In, such forms nearly always lie over their site's form at +1 in HSE06, even with the Fermi level at the conduction edge."], "nuclei": [{"nucleus": "²H of atom 168", "is": "a hydroxyl's H", "neighbours_(and_how_many_O_each_metal_has)": "nearest O at 0.994 and 1.71 Å; its O has Ga at 1.84 Å (4 O), Zn at 2.15 Å (4 O), In at 2.64 Å (5 O)", "C_Q_MHz": {"r²SCAN": 0.211, "LAK": 0.21, "HSE06": 0.212}, "η": {"r²SCAN": 0.14, "LAK": 0.15, "HSE06": 0.14}}, {"nucleus": "¹⁷O of atom 146", "is": "a hydroxyl's O", "neighbours_(and_how_many_O_each_metal_has)": "Ga at 1.84 Å (4 O), Zn at 2.15 Å (4 O), In at 2.64 Å (5 O); H at 0.994 Å", "from_the_defect_Å": 0.99, "in_the_perfect_film": "Ga at 1.87 Å (5 O), Zn at 1.96 Å (4 O), In at 2.10 Å (6 O)", "moved_from_there_Å": 1.21, "in_the_perfect_film_in_r²SCAN": {"C_Q_MHz": 4.45, "η": 0.87}, "C_Q_MHz": {"r²SCAN": 6.73, "LAK": 6.61, "HSE06": 6.87}, "η": {"r²SCAN": 0.61, "LAK": 0.7, "HSE06": 0.62}}, {"nucleus": "¹¹⁵In of atom 7", "is": "a metal with a share of the trapped electrons", "neighbours": "O at 2.25, 2.30, 2.35, 2.56 and 2.64 Å; nearest metal Zn at 2.84 Å", "from_the_defect_Å": 3.27, "in_the_perfect_film": "O at 2.10, 2.14, 2.15, 2.22, 2.24 and 2.40 Å; nearest metal Ga at 3.07 Å", "moved_from_there_Å": 0.35, "s_electrons_gained_in_r²SCAN": 0.29, "in_the_perfect_film_in_r²SCAN": {"C_Q_MHz": -177, "η": 0.52}, "C_Q_MHz": {"r²SCAN": -214, "LAK": -229, "HSE06": -227}, "η": {"r²SCAN": 0.44, "LAK": 0.39, "HSE06": 0.43}}], "other_atoms_within_4_Å": {"columns": "the atom (and its neighbours), its distance from the defect in Å, C_Q in MHz in the perfect film in r²SCAN, the same here in r²SCAN, LAK and HSE06, and η here in r²SCAN", "rows": ["O 138 (Ga2) 1.70 4.41 4.19 3.89 4.38 0.89", "Ga 29 (4 O, was 5 O) 2.34 28.8 27.9 28.5 29.0 0.60", "Zn 57 (4 O) 2.57 13.8 13.7 14.0 14.2 0.65", "O 103 (GaZn2) 2.59 5.02 5.01 4.70 5.17 0.79", "O 85 (InGaZn) 2.73 5.63 4.04 3.78 4.22 0.30", "Ga 44 (4 O) 2.73 18.8 19.9 20.1 21.1 0.48", "Zn 50 (4 O) 2.92 13.4 16.3 16.6 16.4 0.38", "O 133 (InGa2Zn) 3.11 -2.63 2.67 2.54 2.79 0.78", "O 128 (GaZn3, was GaZn2) 3.11 4.56 3.50 3.36 3.53 0.93", "Zn 60 (4 O) 3.25 29.1 40.2 41.1 40.7 0.43", "Ga 30 (4 O) 3.32 8.4 11.9 11.9 12.3 0.84", "O 88 (Ga2Zn, was Ga3Zn) 3.34 2.69 2.64 2.59 2.73 0.58", "O 143 (InGaZn2) 3.67 -2.36 -2.71 -2.59 -2.80 0.58", "O 167 (Ga2Zn) 3.80 4.54 4.54 4.23 4.74 0.60", "Ga 46 (4 O) 3.84 18.6 9.8 9.8 10.1 0.62", "O 87 (InGaZn) 3.87 5.26 5.39 4.91 5.62 0.26", "O 119 (InGa2Zn, was InGaZn) 3.87 4.95 2.63 2.46 2.78 0.81", "Ga 18 (4 O) 3.96 20.5 17.4 17.4 18.2 0.68"]}, "run_times": ["r²SCAN ground state, with core levels and field gradients, in VASP, 2 runs (168 to 169 atoms): 753 to 757 s each on 16 vCPUs (AMD EPYC).", "LAK ground state, with core levels and field gradients, in VASP (169 atoms): 578 s on 16 vCPUs (Intel Xeon).", "HSE06 ground state, with core levels and field gradients, in VASP (169 atoms): 3,226 s on 16 vCPUs (Intel Xeon)."]}